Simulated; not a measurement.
{"formula": "C10H6N2O6Re2", "space_group": "P2_1/m", "property": "effective masses", "method": {"name": "r²SCAN+rVV10 without spin–orbit coupling or phonons, as the bare bands' conductivity masses, averaged over each edge's carriers at 300 K", "program": "The DFT code and BoltzTraP2 26.3.1"}, "notes": ["A carrier's mass is the harmonic mean over directions.", "The distance to the next band is the least at one k-point, among the states within 0.1 eV of the edge.", "Spin–orbit coupling on its heavy atoms can change the masses markedly.", "Values are capped at 50 mₑ. A heavier mass is only rough, and the interpolation's noise can make it far too light.", "Coordinates of k are in the reciprocal axes of the conventional cell.", "The remaining notes are on the crystal's structure and ground state.", "In a crystal of molecules, the gap in r²SCAN+rVV10 was typically 35 to 45% narrower than by G₀W₀ in our tests."], "values": {"electron_mass_mₑ": 7.5, "electron_masses_by_direction_mₑ": {"along c": 2.5, "normal to the bc plane": "over 50", "along b": "over 50"}, "electron_density_of_states_mass_mₑ": 13, "effective_density_of_conduction_states_at_300_K_per_cm3": 1.2e+21, "conduction_bottom_at": "Γ", "distance_to_the_next_conduction_band_eV": 0.0, "hole_mass_mₑ": 18, "hole_masses_by_direction_mₑ": {"along b": 6.7, "at 8° from [10−1]": "over 50", "at 13° from [101]": "over 50"}, "hole_density_of_states_mass_mₑ": 17, "effective_density_of_valence_states_at_300_K_per_cm3": 1.8e+21, "valence_top_at": "near k = (0.23, 0, −0.16)", "distance_to_the_next_valence_band_eV": 0.0}, "structure": {"cell": {"a": 5.475, "b": 15.452, "c": 7.844, "beta": 100.26}, "sites": [["Re", "4f", 0.1466, 0.1592, 0.2596], ["C", "4f", 0.0169, 0.1317, 0.4646], ["C", "4f", 0.0811, 0.5824, 0.876], ["C", "4f", 0.3829, 0.0656, 0.3024], ["C", "4f", 0.369, 0.1634, 0.9092], ["C", "4f", 0.4651, 0.2055, 0.7786], ["O", "4f", 0.0624, 0.6159, 0.4119], ["O", "4f", 0.2252, 0.5403, 0.9653], ["O", "4f", 0.5222, 0.009, 0.3234], ["N", "4f", 0.2881, 0.2065, 0.0346], ["H", "2e", 0.3507, 0.25, 0.3655], ["H", "2e", 0.9226, 0.25, 0.2027], ["H", "4f", 0.3574, 0.0938, 0.9161], ["H", "4f", 0.4657, 0.6677, 0.3188]], "relaxed_in": "r²SCAN+rVV10", "starting_structure": "a measured one from the Crystallography Open Database"}, "ground_state": {"method": "r²SCAN+rVV10", "program": "dft", "energy_above_hull_meV_per_atom": 320, "magnetic_order": "none"}, "notes_on_the_results": {"notes": ["Electrons, whose edge lies at Γ: 2.55 mₑ along c, 130 normal to the bc plane and 470 along b, with a harmonic mean of 7.45. Their density-of-states mass, with all bands and valleys, is 13.2 mₑ. Two bands meet at the edge, to within 5 meV.", "The valence band comes within 0.02 eV of its top at Γ too.", "Holes, whose edge lies at a point near k = (0.23, 0, −0.16): 6.65 mₑ along b, 120 at 8° from [10−1] and 190 at 13° from [101], with a harmonic mean of 18.3. Their band comes within 0.02 eV of that edge at Γ, where the gap counts as direct. Their density-of-states mass, with all bands and valleys, is 17.2 mₑ. At the edge's own wavevector, the next band lies 0.08 eV lower. Among the states within 0.1 eV of the edge, that vertical distance falls to zero.", "The remaining notes are on the crystal's structure and ground state.", "Its volume ends 7% smaller than in the measured structure from which it began. The calculation leaves out thermal and zero-point expansion."], "on_the_method": {"known_error": "We have no test on crystals of molecules or on bands as narrow as its electrons' and holes', whose masses depend strongly on the functional, and whose real carriers often hop as small polarons."}}, "run_times": {"this_property": ["r²SCAN+rVV10 single point with band energies, 7 runs (52 atoms, 18 k-points): from 10 s (bands at 1 k-point) to 3.2 min (bands at 320 k-points) on 16 vCPUs, summing to 6.1 min.", "BoltzTraP2, band interpolation and Boltzmann transport (52 atoms, 10 bands, 514 irreducible k-points): 10 s on 4 vCPUs (Intel Xeon).", "Together these used 99 vCPU-minutes."]}}